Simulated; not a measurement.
{"formula": "RbBr", "space_group": "Fm-3m", "property": "dielectric response", "method": {"name": "r²SCAN perturbation theory for the field, and r²SCAN+rVV10 finite displacements for the vibrations, at 0 K", "program": "dft", "known_error": "In our tests against measurements, in r²SCAN, electronic permittivities of main-group and closed-shell compounds were typically 4% too high (65 crystals), and static ones under 20 were 4% off (85, mostly measured at room temperature)."}, "notes": ["The indices and the reflectance, at normal incidence, hold well below the gap and above the vibrations, and the polarisability is by Clausius and Mossotti's relation.", "The listed frequencies are harmonic, at Γ and transverse, with each degenerate set given once. Stability away from Γ wasn't calculated.", "The remaining notes are on the crystal's structure and ground state.", "The gap of a halide in r²SCAN+rVV10 is typically 25 to 35% too narrow, by our tests."], "structure": {"cell": {"a": 6.847}, "sites": [["Rb", "4a", 0, 0, 0], ["Br", "4b", 0.5, 0.5, 0.5]], "relaxed_in": "r²SCAN+rVV10", "starting_structure": "a measured one from the Crystallography Open Database"}, "values": {"static_permittivity": 4.53, "electronic_permittivity": 2.45, "ionic_permittivity": 2.08, "refractive_index": 1.56, "principal_refractive_indices": [1.564, 1.564, 1.564], "birefringence": 0.0, "reflectance_below_the_gap": 0.048, "electronic_polarisability_Å3_per_formula_unit": 6.23, "static_permittivity_tensor": [[4.53, 0, 0], [0, 4.53, 0], [0, 0, 4.53]], "electronic_permittivity_tensor": [[2.45, 0, 0], [0, 2.45, 0], [0, 0, 2.45]], "born_charges_e": [{"site": "Rb", "mean": 1.13}, {"site": "Br", "mean": -1.13}], "infrared_active_frequencies_cm-1": [96], "permittivity_that_each_adds": [2.08], "other_optical_frequencies_cm-1": [], "highest_polar_longitudinal_frequency_cm-1": 130}, "measured": ["The measured highest infrared-active phonon that isn't an LO mode is 88 cm⁻¹, by far-infrared transmission, on a film (Fuller, thesis, 1965).", "The measured static permittivity is 4.51, at 4.2 K (quoted by Li, Journal of Physical and Chemical Reference Data, 1976).", "The measured electronic permittivity is 2.34 (quoted by Onishi and Fu, arXiv:2406.06783, 2024).", "The measured refractive index is 1.553, on a powder (Swanson et al., NBS Circular 539, 1957).", "A measured frequency includes anharmonicity, which a harmonic one leaves out, and a mode that the measurement doesn't see can lie higher.", "A static permittivity can change greatly with temperature where a phonon is soft.", "An index that is measured with visible or near-infrared light lies above its long-wavelength limit, and the more so the nearer the light is to the gap.", "Measured: electronic permittivity 2.34 (square of refractive index).", "Measured: electronic permittivity 2.34 (NaCl type).", "Measured: electronic permittivity 2.3 (square of refractive index).", "Measured: refractive index 1.525 (at 10000 nm).", "Measured: refractive index 1.532 (at 2000 nm).", "Measured: static permittivity 4.86 (NaCl type).", "Measured: static permittivity 4.8.", "Measured: static permittivity 4.86 (298 K).", "Measured: zone-centre LO phonon 130 cm⁻¹ (NaCl structure, 80 K, inelastic neutron scattering)."], "ground_state": {"method": "r²SCAN+rVV10", "program": "dft", "energy_above_hull_meV_per_atom": 0, "magnetic_order": "none"}, "notes_on_the_results": {"notes": ["The ions' part of the static permittivity comes from the vibration at 96 cm⁻¹, whose kinetic energy is 52% Br and 48% Rb.", "The structure's symmetry forbids piezoelectricity."]}, "run_times": {"this_property": ["r²SCAN+rVV10 finite-difference Γ-point phonons with their ground state (2 atoms, 5×5×5 k-mesh): 7 s on 4 vCPUs (AMD EPYC).", "r²SCAN DFPT permittivity and Born charges with their ground state (2 atoms, 5×5×5 k-mesh, further k-points of its own for the field's response): 8 s on 4 vCPUs (AMD EPYC).", "Together these used 60 vCPU-seconds."]}}